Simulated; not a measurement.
{"formula": "Hf3Mo2Ag", "space_group": "P4/mmm", "property": "optical response and colour of a metal", "method": {"name": "r²SCAN", "program": "dft", "known_error": "In our tests on 21 metals, its reflectance near 633 nm missed the measured one by 4 percentage points in the median, but by 19 to 28 in copper, TiN and AuAl₂, and in an earlier test by 38 in VN."}, "notes": ["The spectrum is that of independent particles, without local fields or spin–orbit coupling. The free electrons' damping isn't calculated, but taken as 0.1 eV. The transitions between bands are smeared by 0.1 eV, and their lifetimes, which would smooth peaks and dips, are left out.", "A reflectance is a flat surface's at normal incidence, and the colour is that of its mirror reflection in daylight. They and ε are means over polarisations. The film is free-standing and has that mean ε, and the sunlight is AM1.5G. The sphere is far smaller than the wavelength, and a value for a range is a mean over photon energy. The dip is the lowest clear local minimum from 390 to 750 nm, and its place is only rough.", "The lowest plasmon is taken as the first energy at which ε₁ rises through zero with an ε₂ under 2, or under 5 if that zero is sharp. The strongest peak of energy loss can lie far higher. Over 8 eV ε₁ often grazes zero, so the plasmon can be many eV wide, and another zero could have counted. Its energy hasn't been tested against measurement."], "values": {"unscreened_plasma_energy_of_free_electrons_eV": 4.58, "least_unscreened_plasma_energy_over_polarisations_eV": 3.78, "polarisation_of_plasmon_and_onset": "across c", "lowest_plasmon_eV": 13.82, "interband_onset_eV": null, "reflectance_percent": {"450 nm": 45, "550 nm": 40, "633 nm": 52, "650 nm": 54}, "permittivity_at_633_nm": {"ε1": -3.6, "ε2": 13}, "dip_in_reflectance": {"wavelength_nm": 560, "reflectance_percent": 40}, "interband_ε2": {"0.5 eV": 98, "0.75 eV": 65, "1 eV": 42, "1.25 eV": 31, "1.5 eV": 22, "2 eV": 12, "3 eV": 18, "5 eV": 11}, "plasmonic_quality_−ε1/ε2_at_633_nm": 0.29, "colour_CIELAB": {"L*": 72, "a*": 6, "b*": -2, "C*": 6}, "sunlight_absorbed_by_an_opaque_piece_percent": 40, "daylight_through_a_10_nm_film_percent": 35, "width_of_hyperbolic_range_eV": 0.0, "absorption_of_a_small_sphere_in_water_um2_per_um3": {"400 to 700 nm": 14, "700 to 1350 nm": 5.3}, "mean_interband_ε2_from_800_to_2500_nm": 48}, "structure": {"cell": {"a": 3.353, "c": 9.992}, "sites": [["Hf", "1a", 0, 0, 0], ["Hf", "2g", 0, 0, 0.3165], ["Mo", "2h", 0.5, 0.5, 0.1683], ["Ag", "1d", 0.5, 0.5, 0.5]], "relaxed_in": "r²SCAN", "starting_structure": "a calculated one from the Alexandria database"}, "ground_state": {"method": "r²SCAN", "program": "dft", "energy_above_hull_meV_per_atom": 87, "magnetic_order": "none"}, "notes_on_the_results": {"notes": ["The free electrons' plasma energy is 4.58 eV (4.9 across c and 3.8 along c). The plasmon is given for light polarised across c, where the crystal conducts best. That polarisation's ε₁ first rises through zero at 2.15 eV, but with an ε₂ of 11 that is too damped to count as a plasmon. The lowest zero that is sharp, or has little loss, is the plasmon at 13.82 eV.", "Up to 8 eV, the mean ε₂ of the transitions between bands has a local peak of 19 at 3.3 eV. For light polarised across c, the ε₂ of the transitions between bands is already over 1 at 0.3 eV, the lowest energy that is looked at, so no onset is given. A clear window, in which it stays under 1 just above the plasmon, is looked for only where the plasmon lies under 5 eV.", "At 633 nm, by axis, ε is −5.3 + 14i across c and −0.28 + 9.7i along c. Depending on the polarisation, it reflects 57% across c and 42% along c, a contrast of 15 points.", "Between 0.5 and 5 eV, a small sphere of it in water absorbs with its most prominent peak at 2.08 eV, where its cross-section for each volume is 18 μm² per μm³ and ε is −2.2 + 12i for the polarisation that absorbs most. By 5 eV that cross-section has risen further, to 49. The sphere's plasmon needs ε₁ near −3.5 and a small ε₂.", "From 3.39 eV to 3.63 eV, ε₁ is negative for one polarisation and positive for another, and that is the widest of several such stretches. But to count as hyperbolic it has to be larger in size than ε₂ in both, and no such range is 0.05 eV wide. Within that stretch it comes nearest at 3.48 eV, where ε is −0.95 + 17i across c and 2.4 + 19i along c."]}, "run_times": {"this_property": ["r²SCAN single point with independent-particle optics (6 atoms, 486 k-points, 123 bands, k·p interpolation between the k-points): 54 s on 4 vCPUs (AMD EPYC)."]}}